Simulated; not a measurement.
{"step": "Ti(N(CH3)2)2Cl2* + SiI3* → Ti(N(CH3)2)2Cl* + SiClI3*", "face": "Ti₅Si₃(0001)", "about": "Part of a network of reactions for the thermal atomic layer deposition of Ti5Si3 on itself. The slab was cut from the crystal at rev-vdW-DF2's lattice (a = 7.444, c = 5.105 Å), and is 7.7 Å thick, with its lowest 53% of atoms held and Si and Ti outermost. In rev-vdW-DF2 it had the lowest surface energy of 13 endings of 3 low-index faces that aren't polar, each in its smallest cell, at chemical potentials midway between those of the film's equilibria with its two neighbouring solids. It's a magnet in rev-vdW-DF2, with up to 0.3 μB on an atom, and the learned potentials that proposed its structures take no spin. In rev-vdW-DF2's tests of this slab with Cl, CO and an adatom, a finer k-mesh than the energies' moved an energy of adsorption by up to 0.005 eV (0.2%), and more held layers by 0.08 eV (3.8%), where the percentages are of those energies' mean size. The moments lie in the slab's held underside, and the calculated crystal has none. They vary by a few μB a cell with the method and the k-mesh, at little cost in energy. r²SCAN+rVV10 would make the clean slab a stronger magnet, and 10 meV an atom lower than without spin, but that state isn't used.", "method": "Plane-wave PAW DFT in our DFT code. rev-vdW-DF2 made the structures and vibrations, from starts that learned potentials proposed, and r²SCAN+rVV10, optB88-vdW and RPBE are single points on those structures. optB88-vdW is close kin to rev-vdW-DF2, so their agreement shows little, and RPBE has no dispersion, so it binds large fragments too weakly. A star marks what is adsorbed. Each fragment is alone in its cell on a clean face, where a film that grows is crowded and rough. Energies are electronic, with no zero-point energy unless they say so. The slab is Ti54Si36, with its lowest 48 atoms held, in a cell of 1.44 nm² by 25 Å, with a dipole correction. Its k-mesh is 2×2 shifted for structures and 3×3 shifted for energies, which are extrapolated from a Gaussian smearing of 0.2 eV. Each energy had a search for lower electronic states. rev-vdW-DF2's also tested for a magnet, and the other methods have spin only where it found one. Reactants and products are each at their lowest found, and apart, from runs that aren't among those timed here. For a metal complex that any cycle doses, a whole silane, H2, O2, O3 and N2O, that is only among the forms in which it lands from the gas.", "search": "The learned potential PET-MAD began 36 scans and 80 guesses with the bonds half made, and refined the lowest.", "known_errors": ["Against 9 binding energies of H, O and small molecules on Ru, Rh and Ir, derived from measurements, the mean absolute error was 0.33 eV (29% of the mean size) in rev-vdW-DF2, 0.49 (43%) in r²SCAN+rVV10, 0.33 (29%) in optB88-vdW and 0.29 (25%) in RPBE. In rev-vdW-DF2, all of them were too strong. RPBE's error is mostly that of NH₃ and two alkanes, which it binds too weakly or not at all. In rev-vdW-DF2, 7 differences between them of over 0.2 eV (0.61 on average) were 25% off, and 100% had the right sign. So rev-vdW-DF2 missed our pass mark (0.2 eV and 25%, with differences under 50% off and 85% right in sign). Trends between faces are barely tested. No measured case had a halogen, a precursor or a large ligand, or was on Mo or a compound.", "In all 26 whole reactions that were checked against tabulated enthalpies (of metal halides, carbonyls and RuO₄), all four methods put the way from the gaseous precursor to the film too far uphill, by a mean 1.6 to 1.9 eV a molecule (47% to 57% of the mean size). Their spread doesn't show this error, and how it's shared among the steps is unknown.", "A random 162 steps were searched again on PET-MAD alone, about three times as hard and from another seed. In rev-vdW-DF2 its top was over 0.1 eV lower (about 14% of a typical barrier) in 24, and that much higher in 11. Only 10 of the lower ones were converged saddles that lead to the products, and those were at most 0.5 eV lower.", "As a test of the program alone, VASP made r²SCAN+rVV10 single points on the same structures for 1099 steps of smaller fragments without spin. Its barriers differed from our DFT code's by a mean 0.004 eV (0.6% of their mean size), and by at most 0.03."], "outcome": "Its barrier is unknown, which doesn't show that the step is slow. The search with the potential found no path from these reactants to these products.", "reaction_energy_eV": {"rev-vdW-DF2": 2.12, "r²SCAN+rVV10": 2.41, "optB88-vdW": 2.07, "RPBE": 1.75, "range": "0.66 eV, 32% of their mean size (0.34 eV without RPBE)", "signs": "agree"}, "notes": ["SiClI3* is taken as it lands from the gas, with no full bond from its Si to the slab. A form with one may be much lower, and may be the one in which it lands on another face."], "doubts": ["Some of these results are doubtful; see the notes after them."], "notes_on_the_results": {"doubts": ["Ti(N(CH3)2)2Cl2* has no spin in r²SCAN+rVV10, which would make the slab a stronger magnet. Its energy includes rev-vdW-DF2's change with spin less the clean slab's, of 0.00 eV.", "SiI3* has no spin in r²SCAN+rVV10, which would make the slab a stronger magnet. Its energy includes rev-vdW-DF2's change with spin less the clean slab's, of -0.01 eV.", "SiI3* had the program's warning on its electronic state: unconfirmed state.", "Ti(N(CH3)2)2Cl* has no spin in r²SCAN+rVV10, which would make the slab a stronger magnet. Its energy includes rev-vdW-DF2's change with spin less the clean slab's, of -0.04 eV.", "Ti(N(CH3)2)2Cl* had the program's warning on its electronic state: unconfirmed state.", "SiClI3* has no spin in r²SCAN+rVV10, which would make the slab a stronger magnet. Its energy includes rev-vdW-DF2's change with spin less the clean slab's, of 0.00 eV.", "SiClI3* had the program's warning on its electronic state: unconfirmed state.", "SiClI3* has a pose 1.11 eV lower in rev-vdW-DF2 that counts as broken, though its Si–I distance is only 3.16 Å, so its energy depends on where a bond is taken to end."]}, "run_times": ["a search for a fragment's poses with the learned potential PET-MAD (111 atoms): 1,988 s on 16 vCPUs (AMD EPYC).", "a search for a step's saddles with the learned potential PET-MAD (115 atoms): 4,777 s on 16 vCPUs (Intel Xeon)."]}